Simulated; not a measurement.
{"formula": "YPd2Sn2", "space_group": "P4/nmm", "property": "plasma frequency and Fermi velocity", "method": {"name": "r²SCAN", "program": "The DFT code and BoltzTraP2 26.3.1", "known_error": "In our tests on 28 metals, its plasma frequencies missed the measured ones by 13% in the median and were mostly too high, most of all in the magnets Fe and FeSn, at 1.7 and 2.6 times the measured."}, "notes": ["BoltzTraP2 interpolated the bands from 594 irreducible k-points. The sums over the Fermi surface are at 300 K, without spin–orbit coupling. The plasma frequency is Drude's, unscreened. All electrons are taken to have one mean free path λ, which isn't calculated. Correlations that make electrons heavier are left out."], "caution": "The crystal's structure or ground state is in some doubt; see the notes after the results.", "structure": {"origin_choice": 2, "cell": {"a": 4.42, "c": 11.043}, "sites": [["Y", "2c", 0.25, 0.25, 0.2385], ["Pd", "2a", 0.75, 0.25, 0], ["Pd", "2c", 0.25, 0.25, 0.6369], ["Sn", "2b", 0.75, 0.25, 0.5], ["Sn", "2c", 0.25, 0.25, 0.8689]], "relaxed_in": "r²SCAN", "starting_structure": "a calculated one from the Alexandria database"}, "values": {"plasma_frequency_eV": 5.14, "rms_fermi_velocity_1e5_m_per_s": 6.64, "resistivity_times_mean_free_path_1e-16_ohm_m2": 13.1, "lowest_plasma_frequency_eV": 4.8, "highest_plasma_frequency_eV": 5.31, "resistivity_times_mean_free_path_along_best_axis_1e-16_ohm_m2": 12.0, "resistivity_times_mean_free_path_along_worst_axis_1e-16_ohm_m2": 16.2}, "ground_state": {"method": "r²SCAN", "program": "dft", "energy_above_hull_meV_per_atom": 60, "magnetic_order": "none"}, "notes_on_the_results": {"notes": ["The plasma frequency is 5.31 eV in the ab plane and 4.80 along c, with a root mean square of 5.14. On their own k-mesh, these sums have 0.50 states per eV and atom at the Fermi level.", "The resistivity times λ is 12.0 × 10⁻¹⁶ Ω m² in the ab plane and 16.2 along c, with a harmonic mean of 13.1.", "The remaining notes are on the crystal's structure and ground state.", "Learned potentials relaxed some other structures of this formula and put them higher, and DFT didn't calculate them, so one may still be lower."]}, "run_times": {"this_property": ["r²SCAN single point with band energies (10 atoms, 196 k-points, bands at 50 k-points): 23 s on 4 vCPUs (Intel Xeon).", "r²SCAN single point with band energies, 6 runs (10 atoms, 196 k-points): from 6 s (bands at 105 k-points) to 20 s (bands at 320 k-points) on 16 vCPUs (AMD EPYC), summing to 83 s.", "BoltzTraP2, band interpolation and Boltzmann transport, 4 runs (10 atoms, 7 bands): from 7 s (50 irreducible k-points) to 14 s (594 irreducible k-points) on 4 vCPUs (AMD EPYC), summing to 39 s.", "Together these used 26 vCPU-minutes."]}}